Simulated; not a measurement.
{"formula": "Mn3(AsO4)2", "space_group": "P2_1/c", "property": "Bader charges", "method": {"name": "r²SCAN+U (U = 1.7 eV on Mn), with Bader's analysis of the density", "program": "our DFT code", "known_error": "In our tests on over 100 crystals, our DFT code's and VASP's mean charges of an element differed by 0.01 e in the median, and by about 0.3 e at most, in perchlorates, where our DFT code's match a calculation with all the electrons."}, "notes": ["A Bader charge is not an oxidation state: in a salt it's usually smaller, and in an alloy it also counts how the atoms share the space.", "Our own script averages the atoms' charges, and gives any maximum of the density on a bond between two like atoms of a non-metal or metalloid to those atoms.", "The remaining notes are on the crystal's structure and ground state.", "A real form can lie above another if it is made at high pressure or temperature. DFT can also misrank two forms, as r²SCAN puts rutile above anatase, and hcp Co above bcc.", "In our tests on oxides of divalent Mn or Ni, the gap in r²SCAN with a U was mostly too narrow, by up to 1.8 eV.", "r²SCAN+U can choose the wrong magnetic order, or give one to a crystal that really has none."], "caution": "The crystal's structure or ground state is in some doubt; see the notes after the results.", "structure": {"cell": {"a": 9.11, "b": 11.818, "c": 6.437, "beta": 98.64}, "sites": [["Mn", "4e", 0.06, 0.1131, 0.1414], ["Mn", "4e", 0.2687, 0.0798, 0.6696], ["Mn", "4e", 0.3666, 0.6977, 0.6268], ["As", "4e", 0.0874, 0.6365, 0.8917], ["As", "4e", 0.3934, 0.0826, 0.1897], ["O", "4e", 0.0715, 0.2103, 0.606], ["O", "4e", 0.0753, 0.5655, 0.6608], ["O", "4e", 0.1204, 0.5606, 0.1161], ["O", "4e", 0.2312, 0.7258, 0.8792], ["O", "4e", 0.2604, 0.0827, 0.9768], ["O", "4e", 0.2866, 0.1183, 0.372], ["O", "4e", 0.4764, 0.5456, 0.7358], ["O", "4e", 0.4791, 0.6828, 0.3353]], "relaxed_in": "r²SCAN+U (U = 1.7 eV on Mn)", "starting_structure": "a measured one from the Crystallography Open Database"}, "values": {"mean_charges_e": {"Mn": 1.58, "As": 2.82, "O": -1.3}, "mean_basin_volumes_Å3": {"Mn": 11.6, "As": 7.6, "O": 15.2}}, "ground_state": {"method": "r²SCAN+U", "program": "our DFT code", "energy_above_hull_meV_per_atom": 10, "magnetic_order": "ferrimagnetic", "kind_of_order_is_decided_in_this_method": false}, "notes_on_the_results": {"notes": ["The remaining notes are on the crystal's structure and ground state.", "The crystal lies 10 meV per atom above another structure of this formula, a measured one (COD 1560681) in space group P2_1/c too but with its atoms arranged differently.", "The magnetic order is undecided, since the lowest states are too close to rank with confidence.", "The gap depends on the order: in r²SCAN+U and on the same k-points, another state, with a net moment of 5.0 μB per formula unit, has a gap that is 0.12 eV narrower."]}, "run_times": {"this_property": ["Our DFT code, r²SCAN+U single point with Bader charges (52 atoms, 72 k-points, spin-polarised): 6.0 min on 16 vCPUs (AMD EPYC)."]}}